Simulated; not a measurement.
{"formula": "ScTiCu", "space_group": "P4/nmm", "property": "magnetic moments under pressure", "method": {"name": "r²SCAN, from cells of slightly less and more volume with the shape and atoms relaxed, at 0 K", "program": "dft", "known_error": "In our tests of r²SCAN on three strongly magnetic metals, the net moment's fall with pressure was within 12% of the measured one in two of them, but three times too small in YFe₂, and in 29 crystals whose d ln m/d ln V was 1 or more, another meta-GGA found no magnetic order in half, and typically differed by a factor of two in the rest."}, "caution": "The crystal's structure or ground state is in some doubt; see the notes after the results.", "structure": {"origin_choice": 2, "cell": {"a": 3.085, "c": 10.936}, "sites": [["Sc", "2c", 0.25, 0.25, 0.1191], ["Ti", "2c", 0.25, 0.25, 0.4205], ["Cu", "2c", 0.25, 0.25, 0.7143]], "relaxed_in": "r²SCAN", "starting_structure": "a calculated one from the Open Quantum Materials Database"}, "values": {"log_moment_slope_with_log_volume": -1.55, "hydrostatic_bulk_modulus_GPa": 96.6}, "ground_state": {"method": "r²SCAN", "program": "dft", "energy_above_hull_meV_per_atom": 82, "magnetic_order": "ferromagnetic", "kind_of_order_is_decided_in_this_method": false}, "notes_on_the_results": {"notes": ["With 2% less and more volume (steps of 0.02 in ln V), and the shape and atoms relaxed, in the same magnetic order, the pressure changes by +2.01 and −1.86 GPa, which is a bulk modulus of 96.6 GPa. Each 1% of volume changes a by 0.38% and c by 0.24%.", "The integral of the spin density's size, which is 0.10 μB per atom, changes by +3.15% when squeezed and by −3.07% when stretched, so d ln m/d ln V is −1.55. The net moment changes by +0.009 and −0.009 μB per formula unit.", "The remaining notes are on the crystal's structure and ground state.", "The magnetic order is undecided, since the lowest states are too close to rank with confidence. DFT often gives a metal weak moments that the real one lacks, so this one's may not be real."]}, "run_times": {"this_property": ["r²SCAN relaxation in a fixed cell, 5 runs (6 atoms, 864 k-points, spin-polarised): from 22 s to 29 s (both of those: 3 steps) on 16 vCPUs (Intel Xeon), summing to 2.1 min."]}}